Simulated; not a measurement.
{"formula": "Co2Ir3Pt2", "space_group": "Cmmm", "property": "magnetocrystalline anisotropy and orbital moments", "method": {"name": "r²SCAN with spin–orbit coupling, in the projected form, by second variation, summed by tetrahedra", "program": "dft", "known_error": "On 20 ferromagnetic metals in our tests, given their measured structures and orders, it had the measured easy direction for 16 and the anisotropy constant within a factor of two for 10, but another order can reverse its sign. r²SCAN has no unique form for spins that can tilt. On 60 random magnets with small cells, in the DFT code but with smearing, older PAW data and coarser k-meshes, the spin–orbit part in its multicollinear form, which we trust less, differed from the projected form's by a median of 21%, and had the other sign for 6. In the projected form, second variation came within 10% of self-consistent runs for 56 of the 58 of those that had both."}, "notes": ["These values belong to the calculated collinear order, which may well not be the real one, and another order would have others.", "With so heavy an element, second variation can be a third off a self-consistent result.", "The anisotropy is for 0 K, and includes the dipolar energy. We haven't tested the orbital moments against measurements.", "An element's sites are numbered as they come in the structure.", "The remaining notes are on the crystal's structure and ground state.", "r²SCAN puts the magnetic metals Cr, Fe and Co too low in energy beside many of their compounds, so one that has been made can seem unstable, most of all where that element is among its competing phases.", "r²SCAN can give a metal moments that are too large, or that the real one lacks, and can choose the wrong order."], "caution": "The crystal's structure or ground state is in some doubt; see the notes after the results.", "structure": {"cell": {"a": 2.693, "b": 26.785, "c": 2.693}, "sites": [["Co", "4i", 0, 0.139, 0], ["Ir", "2a", 0, 0, 0], ["Ir", "4j", 0, 0.4284, 0.5], ["Pt", "4j", 0, 0.2942, 0.5]], "relaxed_in": "r²SCAN", "starting_structure": "a calculated one from the Alexandria database"}, "values": {"anisotropy_constant_MJ_per_m3": 2.64, "anisotropy_energy_meV_per_magnetic_atom": 0.8, "easy_axis": "b", "hard_axis": "c", "direction_is_clear_of_the_k_point_error": true, "orbital_moments_μB": {"spins along b": {"Co": 0.086, "Ir1": 0.026, "Ir2": 0.024, "Pt": 0.059}, "spins along a": {"Co": 0.069, "Ir1": -0.011, "Ir2": 0.0, "Pt": 0.069}}}, "ground_state": {"method": "r²SCAN", "program": "dft", "energy_above_hull_meV_per_atom": 81, "magnetic_order": "antiferromagnetic", "kind_of_order_is_decided_in_this_method": false}, "notes_on_the_results": {"notes": ["In the calculated order, spins are parallel out to 6.02 Å, and opposed in all of the Co–Co pairs at 6.09 Å and in all at 6.66 Å. The real crystal's pattern can be another.", "Spin–orbit coupling is added to the collinear state by second variation. In r²SCAN the spin moments within atomic spheres are Co ±2.12, Ir1 ±0.12, Ir2 ±0.18, Pt ±0.24 μB.", "The easiest direction is b. Spins along a cost 0.80 meV per magnetic atom more, and along c, the hardest, 0.99. The barrier between the first two is K = 2.64 MJ/m³, to within about 0.28 from the k-points and how they are summed.", "In meV per magnetic atom, the energy along a less that along b is made of +0.82 from spin–orbit coupling in second variation with smearing, +0.06 from removing the smearing and −0.08 from the dipolar fields between the atoms (without a sample's shape). Half the change in each element's spin–orbit energy is Co −0.22, Ir +0.63, Pt +0.40. That splits what two elements cause together equally between them, and would add up to the first part if second order were exact.", "Orbital moments are means over a site's atoms, projected on orthogonalised (Löwdin) atomic orbitals, in second variation, and positive where parallel to the atom's spin.", "The dipolar part is summed over the spin density of the run without spin–orbit coupling. It leaves out each atom's field on itself, taking an atom to be all the points that lie nearest to it.", "In its projected form, r²SCAN sees the spin density only along the direction that is being tested, so a tilt of the spins away from that direction has no exchange field.", "The finest k-mesh has 5,346 points. The directions' energies are summed on it by tetrahedra, which have no smearing but converge more slowly with the k-mesh. The density, the spin and orbital moments and the elements' shares have a Gaussian smearing of 0.1 eV. The PAW data and the cutoff, of 627 eV, are the defaults of the DFT code.", "The remaining notes are on the crystal's structure and ground state.", "The magnetic order is undecided, since the lowest states are too close to rank with confidence."]}, "run_times": {"this_property": ["r²SCAN single point (14 atoms, 198 k-points, spin-polarised): 41 s on 8 vCPUs (Intel Xeon).", "NumPy and SciPy, dipolar sum over the spin density: 5 s on 8 vCPUs (Intel Xeon).", "r²SCAN single point with force-theorem magnetic anisotropy, continued from the converged state, 3 runs (14 atoms, 198 k-points, spin-polarised): from 2.7 min to 12 min (5,346-point k-mesh for the non-self-consistent bands) on 8 vCPUs (Intel Xeon), summing to 24 min.", "Together these used 3.3 vCPU-hours."]}}